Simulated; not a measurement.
{"formula": "Tl3ScPu2Se6", "space_group": "C2/m", "property": "effective masses", "method": {"name": "r²SCAN+rVV10 without spin–orbit coupling or phonons, as the bare bands' conductivity masses, averaged over each edge's carriers at 300 K", "program": "The DFT code and BoltzTraP2 26.3.1"}, "notes": ["A carrier's mass is the harmonic mean over directions.", "The distance to the next band is the least at one k-point, among the states within 0.1 eV of the edge.", "The moments are held in their order, which a real crystal may have lost at 300 K. Another order, even of nearly the same energy, can halve or double a heavy mass.", "Values are capped at 50 mₑ. A heavier mass is only rough, and the interpolation's noise can make it far too light.", "The magnetic cell is 4 times as large as the crystal's primitive cell. That folds the bands, so the next band can be the same one, brought from another wavevector.", "In reality an actinide's 5f bands are much changed by spin–orbit coupling and by correlation, which are left out, so the figures for any edge that is made of them are only a rough guide.", "The remaining notes are on the crystal's structure and ground state.", "A partly filled 5f shell has several states in r²SCAN, and a calculation can end in one that is up to 0.1 eV per atom above the lowest, with another gap and another ranking of the magnetic orders.", "r²SCAN puts the filled 5f levels of plutonium too high and the empty ones too low, so the real gap may be much wider than r²SCAN's.", "With spin–orbit coupling a gap in r²SCAN+rVV10 is usually too narrow, so it needn't be nearer the real one than the gap without.", "r²SCAN+rVV10 can choose the wrong magnetic order, or give one to a crystal that really has none."], "caution": "Some of these results are doubtful; see the notes after them.", "values": {"electron_mass_mₑ": 49, "electron_masses_by_direction_mₑ": {"along b": 26, "at 5° from c": "over 50", "at 5° from the normal to the bc plane": "over 50"}, "electron_density_of_states_mass_mₑ": 16, "effective_density_of_conduction_states_at_300_K_per_cm3": 1.6e+21, "distance_to_the_next_conduction_band_of_its_spin_eV": 0.0, "hole_mass_mₑ": "over 50", "hole_masses_by_direction_mₑ": {"along b": 31, "at 6° from the normal to the ab plane": "over 50", "at 6° from a": "over 50"}, "hole_density_of_states_mass_mₑ": 17, "effective_density_of_valence_states_at_300_K_per_cm3": 1.8e+21, "distance_to_the_next_valence_band_of_its_spin_eV": 0.0}, "structure": {"cell": {"a": 7.204, "b": 12.441, "c": 7.981, "beta": 107.4}, "sites": [["Tl", "2a", 0, 0, 0], ["Tl", "4g", 0, 0.329, 0], ["Sc", "2d", 0, 0.5, 0.5], ["Pu", "4h", 0, 0.1661, 0.5], ["Se", "4i", 0.2534, 0, 0.7077], ["Se", "8j", 0.2253, 0.3422, 0.7024]], "relaxed_in": "r²SCAN+rVV10", "starting_structure": "a calculated one from the Alexandria database"}, "ground_state": {"method": "r²SCAN+rVV10", "program": "dft", "energy_above_hull_meV_per_atom": 6, "magnetic_order": "antiferromagnetic"}, "notes_on_the_results": {"notes": ["Electrons: 26.0 mₑ along b, 73 at 5° from c and 110 at 5° from the normal to the bc plane, with a harmonic mean of 48.9. Their density-of-states mass, with all bands and valleys, is 15.9 mₑ. At the edge's own wavevector, the next band of its spin lies 0.02 eV higher. Among the states within 0.1 eV of the edge, that vertical distance falls to zero.", "Holes: 31.2 mₑ along b, 360 at 6° from the normal to the ab plane and 1100 at 6° from a, with a harmonic mean of 84. Their density-of-states mass, with all bands and valleys, is 17.5 mₑ. At the edge's own wavevector, the next band of its spin lies 0.02 eV lower. Among the states within 0.1 eV of the edge, that vertical distance falls to zero.", "HSE06 puts a band edge in another valley, so the masses may differ from these.", "The gap of these bands, 0.86 eV, is well under HSE06's, 1.89, so their edges may be other states than the real ones, or have other shapes.", "The interpolation failed our checks on a uniform k-mesh of 48 points, so these masses are from one of 108, with any finer points near the band edges.", "The remaining notes are on the crystal's structure and ground state.", "The ground state's moments on plutonium are the spins alone, without the orbital moments that spin–orbit coupling brings. The real moments on plutonium, and their order, may be quite different, or they may vanish.", "In its magnetic order, a distortion shifts atoms by up to 0.02 Å, which is averaged out in the structure that is given.", "The ground state's band edges weren't searched for again with spin–orbit coupling, so its gap with that may be too wide."], "on_the_method": {"known_error": "We have no test on magnets or on bands as narrow as its electrons' and holes', whose masses depend strongly on the functional, and whose real carriers often hop as small polarons."}}, "run_times": {"this_property": ["r²SCAN+rVV10 single point with band energies, 18 runs (48 atoms, 48 k-points, spin-polarised): from 25 min to 72 min (both of those: bands at 1 k-point) on 32 vCPUs (Intel Xeon), summing to 10 h.", "BoltzTraP2, band interpolation and Boltzmann transport, 2 runs (48 atoms, 42 bands): 6 s (469 irreducible k-points) and 9 s (100 irreducible k-points) on 4 vCPUs (AMD EPYC).", "Together these used 332 vCPU-hours."]}}